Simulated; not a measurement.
{"formula": "C7H4N3OTl", "space_group": "P-1", "property": "orbital make-up of the electronic states", "method": {"name": "r²SCAN+rVV10, with Löwdin's projections of the states", "program": "our DFT code", "known_error": "In our tests on 61 crystals, our DFT code and VASP agreed within 0.05 eV on a centre and 1 point on a share nine times in ten, but another choice of orbitals often changes a share by 10 to 60% of itself, and typically moves a centre by 0.1 eV, or by 0.3 for an early metal's d and 0.7 for a metal's p."}, "notes": ["Our DFT code projects the states on free atoms' orbitals, made orthogonal by Löwdin's method, and our own script averages over energy, so counts and shares are approximate.", "A shell's centre is the mean energy of the middle 80% of its filled states, over all its element's atoms, and its marks are the means around their 10% and 90% points. Its count includes its share of the bonds, so a formally empty shell has one too.", "Energies are from the valence-band top, and states are counted down to −12 eV, or −17 for Tl 6s. A shell may have gaps between its marks, so its centre is a mean and needn't be a level. Weight in a distant band can pull a mark far out, and the centre too.", "The shares of the highest filled and the lowest empty state are means over any states that are degenerate with them. Those within 0.3 eV can differ, since a flatter band nearby can outweigh that state.", "The rest of the states lies in shells that aren't named, such as most elements' outer s, or in no orbital, as between the atoms.", "These states are calculated without spin–orbit coupling, which would split Tl 6p.", "The remaining notes are on the crystal's structure and ground state.", "The gap in r²SCAN+rVV10 is typically 20 to 30% too narrow, by our tests."], "caution": "Some of these results are doubtful; see the notes after them.", "structure": {"cell": {"a": 3.644, "b": 9.449, "c": 11.804, "alpha": 68.33, "beta": 87.68, "gamma": 79.98}, "sites": [["Tl", "2i", 0.1456, 0.45, 0.3653], ["C", "2i", 0.0368, 0.0442, 0.2408], ["C", "2i", 0.0692, 0.1288, 0.1168], ["C", "2i", 0.09, 0.7163, 0.9311], ["C", "2i", 0.1662, 0.8786, 0.6892], ["C", "2i", 0.2133, 0.8824, 0.2957], ["C", "2i", 0.2795, 0.6497, 0.8542], ["C", "2i", 0.4129, 0.8084, 0.2206], ["O", "2i", 0.3614, 0.6593, 0.4528], ["N", "2i", 0.1952, 0.804, 0.4132], ["N", "2i", 0.3187, 0.7299, 0.7354], ["N", "2i", 0.4207, 0.2548, 0.8378], ["H", "2i", 0.062, 0.6499, 0.0269], ["H", "2i", 0.2025, 0.9392, 0.5926], ["H", "2i", 0.2224, 0.0754, 0.0581], ["H", "2i", 0.4031, 0.5279, 0.8871]], "relaxed_in": "r²SCAN+rVV10", "starting_structure": "a measured one from the Crystallography Open Database"}, "values": {"filled_shells": {"Tl 6s": {"electrons_per_atom": 1.9, "centre_eV": -3.46, "lower_mark_eV": -6.3, "upper_mark_eV": -1.0}, "Tl 6p": {"electrons_per_atom": 0.6, "centre_eV": -3.69, "lower_mark_eV": -7.7, "upper_mark_eV": -0.5}, "C 2p": {"electrons_per_atom": 2.6, "centre_eV": -5.6, "lower_mark_eV": -10.2, "upper_mark_eV": -1.9}, "O 2p": {"electrons_per_atom": 4.5, "centre_eV": -3.68, "lower_mark_eV": -7.9, "upper_mark_eV": -0.3}, "N 2p": {"electrons_per_atom": 3.3, "centre_eV": -4.37, "lower_mark_eV": -7.8, "upper_mark_eV": -1.2}, "H 1s": {"electrons_per_atom": 0.7, "centre_eV": -6.6, "lower_mark_eV": -10.5, "upper_mark_eV": -3.7}}, "shares_within_0.3_eV_of_the_valence_band_top_percent": {"O 2p": 50, "N 2p": 22, "Tl 6s": 9, "C 2p": 7, "Tl 6p": 3, "the rest": 9}, "shares_within_0.3_eV_of_the_conduction_band_bottom_percent": {"N 2p": 41, "C 2p": 38, "O 2p": 9, "Tl 6p": 8, "Tl 6s": 1, "the rest": 4}, "shares_of_the_highest_filled_state_percent": {"O 2p": 46, "N 2p": 22, "Tl 6s": 12, "C 2p": 7, "Tl 6p": 3, "the rest": 10}, "shares_of_the_lowest_empty_state_percent": {"N 2p": 39, "C 2p": 38, "Tl 6p": 12, "O 2p": 7, "Tl 6s": 1, "the rest": 3}}, "ground_state": {"method": "r²SCAN+rVV10", "program": "our DFT code", "energy_above_hull_meV_per_atom": 366, "magnetic_order": "none"}, "notes_on_the_results": {"notes": ["What a shell has below the lowest energy that is counted, as in the 2s bands of N, O and F, is left out, so its count can be short. That limit may run through a band here, so the marks and centres of C 2p and H 1s may depend on it."]}, "run_times": {"this_property": ["Our DFT code, r²SCAN+rVV10 single point with density of states (32 atoms, 63 k-points, 560-point k-mesh for the density of states): 71 s on 16 vCPUs (AMD EPYC)."]}}